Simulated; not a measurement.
{"formula": "Co3Rh2", "space_group": "Immm", "property": "magnetocrystalline anisotropy and orbital moments", "method": {"name": "r²SCAN with spin–orbit coupling, in the projected form, by second variation, summed by tetrahedra", "program": "dft", "known_error": "On 20 ferromagnetic metals in our tests, given their measured structures and orders, it had the measured easy direction for 16 and the anisotropy constant within a factor of two for 10, but another order can reverse its sign. r²SCAN has no unique form for spins that can tilt. On 60 random magnets with small cells, in the DFT code but with smearing, older PAW data and coarser k-meshes, the spin–orbit part in its multicollinear form, which we trust less, differed from the projected form's by a median of 21%, and had the other sign for 6. In the projected form, second variation came within 10% of self-consistent runs for 56 of the 58 of those that had both."}, "notes": ["The anisotropy field is 2K/M, the magnetic hardness is √(K/μ₀M²), and the bound on the energy product is for a coercivity as large as that field.", "The anisotropy is for 0 K, and includes the dipolar energy. We haven't tested the orbital moments against measurements.", "An element's sites are numbered as they come in the structure.", "The remaining notes are on the crystal's structure and ground state.", "r²SCAN puts the magnetic metals Cr, Fe and Co too low in energy beside many of their compounds, so one that has been made can seem unstable, most of all where that element is among its competing phases.", "r²SCAN can give a metal moments that are too large, or that the real one lacks, and can choose the wrong order."], "caution": "The crystal's structure or ground state is in some doubt; see the notes after the results.", "values": {"anisotropy_constant_MJ_per_m3": 0.24, "anisotropy_energy_meV_per_magnetic_atom": 0.031, "easy_axis": "b", "hard_axis": "a", "direction_is_clear_of_the_k_point_error": true, "anisotropy_field_T": 0.41, "magnetic_hardness_parameter": 0.37, "bound_on_the_energy_product_kJ_per_m3": 353, "spin_magnetisation_T": 1.5, "orbital_moments_μB": {"spins along b": {"Co1": 0.087, "Co2": 0.086, "Rh": 0.056}, "spins along c": {"Co1": 0.088, "Co2": 0.088, "Rh": 0.066}}}, "structure": {"cell": {"a": 2.66, "b": 3.534, "c": 13.174}, "sites": [["Co", "2a", 0, 0, 0], ["Co", "4i", 0, 0, 0.2027], ["Rh", "4i", 0, 0, 0.3962]], "relaxed_in": "r²SCAN", "starting_structure": "a calculated one from the Alexandria database"}, "ground_state": {"method": "r²SCAN", "program": "dft", "energy_above_hull_meV_per_atom": 44, "magnetic_order": "ferromagnetic"}, "notes_on_the_results": {"notes": ["Spin–orbit coupling is added to the collinear state by second variation. In r²SCAN the spin moments within atomic spheres are Co1 2.20, Co2 2.14, Rh 0.93 μB. The magnetic atoms are taken to be those of Co1 and Co2.", "The easiest direction is b. Spins along c cost 0.0313 meV per magnetic atom more, and along a, the hardest, 0.0716. The barrier between the first two is K = 0.243 MJ/m³, to within about 0.045 from the k-points and how they are summed.", "In meV per magnetic atom, the energy along c less that along b is made of +0.0365 from spin–orbit coupling in second variation with smearing, −0.0049 from removing the smearing and −0.0004 from the dipolar fields between the atoms (without a sample's shape). Half the change in each element's spin–orbit energy is Co −0.0317, Rh +0.0682. That splits what two elements cause together equally between them, and would add up to the first part if second order were exact.", "Orbital moments are means over a site's atoms, projected on orthogonalised (Löwdin) atomic orbitals, in second variation, and positive where parallel to the atom's spin.", "The dipolar part is summed over the spin density of the run without spin–orbit coupling. It leaves out each atom's field on itself, taking an atom to be all the points that lie nearest to it. With touching spheres as the atoms, it would be −0.0002 meV per magnetic atom, in place of −0.0004.", "In its projected form, r²SCAN sees the spin density only along the direction that is being tested, so a tilt of the spins away from that direction has no exchange field.", "The finest k-mesh has 18,225 points. The directions' energies are summed on it by tetrahedra, which have no smearing but converge more slowly with the k-mesh. The density, the spin and orbital moments and the elements' shares have a Gaussian smearing of 0.1 eV. The PAW data and the cutoff, of 561 eV, are the defaults of the DFT code.", "The remaining notes are on the crystal's structure and ground state.", "The ground state leaves out spin–orbit coupling, which is strong on Rh, and can change or remove the moments, and with them the order and any gap."]}, "run_times": {"this_property": ["r²SCAN single point (5 atoms, 675 k-points, spin-polarised): 30 s on 4 vCPUs (Intel Xeon).", "NumPy and SciPy, dipolar sum over the spin density: 3 s on 4 vCPUs (Intel Xeon).", "r²SCAN single point with force-theorem magnetic anisotropy, continued from the converged state, 2 runs (5 atoms, 675 k-points, spin-polarised): 3.5 min (5,400-point k-mesh for the non-self-consistent bands) and 8.5 min (18,225-point k-mesh for the non-self-consistent bands) on 4 vCPUs (Intel Xeon).", "Together these used 50 vCPU-minutes."]}}